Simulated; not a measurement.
{"formula": "ScOs2", "space_group": "P6_3/mmc", "property": "relaxed structure and formation energy", "method": {"name": "r²SCAN", "program": "our DFT code", "known_error": "On alloys and other crystals with few anions or none in our tests, it missed measured formation enthalpies by 0.05 eV per atom and volumes by 1.5% on average. Its competing phases and elements may have used one too. Put on one zero, their energies agreed within 0.13 meV per atom in nine of ten, but about one magnetic run in fifty ended in another state."}, "notes": ["A learned potential took the relaxation's first steps, and DFT finished it. No distortion of lower symmetry was looked for, except any that an order of spins or orbitals brings, so the crystal may be unstable against one.", "The values with spin–orbit coupling rest on a further run, with no atom moved. All the others leave it out. In our tests on six compounds, our DFT code and VASP differed by 0.01 eV per atom on average in the coupling's effect on the formation energy.", "The hull is built from a list of measured and predicted phases of these elements, in the same method. Most of those were relaxed by a learned potential and then loosely by DFT, which in a few left the potential's cell as it was.", "In our tests the cohesive energies of 22 transition metals missed by 0.4 eV per atom on average, and a compound carries its elements' errors in proportion.", "The states at the Fermi level are averaged over about 0.1 eV.", "A label such as Os1 counts that element's sites, in the structure's order.", "The formation energy is relative to hcp Sc (ferromagnetic in r²SCAN, unlike the real metal; the moments lower it by about 40 meV per atom) and hcp Os.", "The relaxed crystal is itself among the listed phases, one from the Materials Project."], "caution": "Some of these results are doubtful; see the notes after them.", "values": {"formation_energy_eV_per_atom": -0.421, "energy_above_hull_meV_per_atom": 0, "cohesive_energy_eV_per_atom": 7.18, "band_gap_eV": 0.0, "states_at_fermi_level_per_eV_per_atom": 0.88, "unenhanced_sommerfeld_coefficient_mJ_per_K2_per_mol_of_atoms": 2.07, "density_g_per_cm3": 14.26, "volume_Å3_per_atom": 16.52, "magnetic_order": "none", "formation_energy_with_spin_orbit_eV_per_atom": -0.448, "band_gap_with_spin_orbit_eV": 0.0, "states_at_fermi_level_with_spin_orbit_per_eV_per_atom": 0.91, "dimensions_of_bonding": 3, "is_polar": false, "nearest_neighbours_Å": {"Os–Os": 2.49, "Sc–Os": 3.02}, "neighbours": {"Sc": "12 Os (6 at 3.02, 3 at 3.05 and 3 at 3.06 Å) and 4 Sc (1 at 3.11 and 3 at 3.20 Å)", "Os1": "6 Os at 2.64 Å and 6 Sc at 3.05 Å [icosahedron]", "Os2": "6 Os (2 at 2.49, 2 at 2.64 and 2 at 2.70 Å) and 6 Sc (4 at 3.02 and 2 at 3.06 Å) [icosahedron]"}, "lowest_mixture_of_other_formulas": [{"formula": "Sc3Os2", "space_group": "I4/mmm", "share_of_atoms": 0.556, "formation_energy_eV_per_atom": -0.433, "structure_is_by_analogy": true}, {"formula": "Os", "share_of_atoms": 0.444}], "energy_above_that_mixture_meV_per_atom": -181}, "measured": ["The measured Debye temperature is 319 K, from the low-temperature heat capacity, on a polycrystal (Górnicka et al., Scientific Reports, 2023).", "The measured electron–phonon coupling is 0.64, by McMillan's formula from the critical temperature, on a polycrystal (Górnicka et al., Scientific Reports, 2023).", "The measured superconducting critical temperature is 5.36 K, from the heat capacity's jump, on a polycrystal (Górnicka et al., Scientific Reports, 2023).", "The measured Sommerfeld coefficient is 12.7 mJ/K² per mole of formula units, from the heat capacity, on a polycrystal (Górnicka et al., Scientific Reports, 2023).", "Measured: Sommerfeld coefficient 4.23 mJ/(K² mol of atoms) (from the heat capacity, on a polycrystal)."], "structure": {"cell": {"a": 5.185, "c": 8.512}, "sites": [["Sc", "4f", "1/3", "2/3", 0.0671], ["Os", "2a", 0, 0, 0], ["Os", "6h", 0.8265, 0.653, 0.25]], "relaxed_in": "r²SCAN", "before_relaxation": {"source": "a calculated one from the Materials Project", "space_group": "P6_3/mmc", "cell": {"a": 5.177, "c": 8.597}, "sites": [["Sc", "4f", "1/3", "2/3", 0.067], ["Os", "2a", 0, 0, 0], ["Os", "6h", 0.8272, 0.6544, 0.25]]}}, "notes_on_the_results": {"notes": ["Learned potentials relaxed some other structures of this formula and put them higher, and DFT didn't calculate them, so one may still be lower. Of those with another symmetry than this one, the nearest is in space group Fd-3m, and is estimated to lie about 85 meV per atom higher.", "No lower state came from starting with parallel or opposed spins."]}, "run_times": {"relaxation_and_ground_state": ["Our DFT code, r²SCAN single point, 14 runs (12 atoms): from 10 s (192 k-points, light settings) to 40 s (196 k-points, spin-polarised, light settings) on 4 vCPUs (AMD EPYC), summing to 5.1 min.", "Our DFT code, r²SCAN single point, 4 runs (spin-polarised, light settings): from 12 s to 28 s (both of those: 12 atoms, 196 k-points) on 16 vCPUs (AMD EPYC), summing to 87 s.", "Our DFT code, r²SCAN relaxation, 2 runs (12 atoms): 10 s (245 k-points, 6 steps) and 14 s (600 k-points, 4 steps) on 16 vCPUs (AMD EPYC).", "Our DFT code, r²SCAN single point with band energies (12 atoms, 320 k-points, bands at 125 k-points): 11 s on 16 vCPUs (AMD EPYC).", "Our DFT code, r²SCAN single point with density of states (12 atoms, 144 k-points, 1,152-point k-mesh for the density of states): 17 s on 4 vCPUs (AMD EPYC).", "Our DFT code, r²SCAN+SOC single point with density of states (12 atoms, 144 k-points, 1,152-point k-mesh for the density of states): 30 s on 16 vCPUs (AMD EPYC).", "Together these used 62 vCPU-minutes."]}}